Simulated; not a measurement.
{"formula": "KNiRhBr6", "space_group": "P312", "property": "refractive index and optical absorption", "method": {"name": "r²SCAN+U+rVV10 by independent particles, moved to HSE06's gap, without excitons, local fields, phonons or spin–orbit coupling", "program": "dft", "known_error": "We have no test on magnets, and in our tests on 54 other crystals with direct gaps over 1.2 eV, it missed the refractive index measured below the gap by 3% on average."}, "notes": ["In a magnet one shift for all transitions is crude, and those within an ion's own shell, which colour many such crystals, are missing.", "The onsets share the error of HSE06's gap. In our tests on 44 magnetic insulators of 3d metals, HSE06 missed the measured gap, mostly an edge of absorption, by 0.7 eV on average, and was usually too wide.", "Coordinates of k are in the reciprocal axes of the conventional cell.", "The remaining notes are on the crystal's structure and ground state.", "In our tests on five chlorides and bromides, the gap in r²SCAN with a U was up to 1.5 eV too narrow.", "r²SCAN+U+rVV10 can choose the wrong magnetic order, or give one to a crystal that really has none."], "caution": "The crystal's structure or ground state is in some doubt; see the notes after the results.", "structure": {"cell": {"a": 6.491, "c": 7.224}, "sites": [["K", "1a", 0, 0, 0], ["Ni", "1d", "1/3", "2/3", 0.5], ["Rh", "1f", "2/3", "1/3", 0.5], ["Br", "6l", 0.3661, 0.0068, 0.3027]], "relaxed_in": "r²SCAN+U+rVV10 (U = 2.4 eV on Ni)", "starting_structure": "a calculated one from the Alexandria database"}, "values": {"refractive_index_at_long_wavelengths": 2.04, "electronic_permittivity": 4.17, "refractive_index_at_589_nm": 2.16, "refractive_index_at_589_nm_by_polarisation": {"across c": 2.21, "along c": 2.06}, "birefringence_at_long_wavelengths": 0.104, "birefringence_at_589_nm": 0.15, "abbe_number": 9.9, "onset_of_direct_absorption_at_1_per_μm_eV": 3.07, "onset_above_band_gap_eV": 0.09, "onset_of_direct_absorption_at_10_per_μm_eV": 3.15, "direct_absorption_at_589_nm_per_μm": 0, "efficiency_of_an_ideal_solar_cell_0.5_μm_thick_by_direct_absorption_percent": 3.7}, "ground_state": {"method": "r²SCAN+U+rVV10", "program": "dft", "energy_above_hull_meV_per_atom": 39, "magnetic_order": "ferromagnetic", "kind_of_order_is_decided_in_this_method": false}, "notes_on_the_results": {"notes": ["Every transition is moved up by 1.09 eV, which makes the least direct gap 3.05 eV, as in HSE06. The band gap in HSE06 is 2.98 eV, and without a phonon or the flip of a spin nothing is absorbed between the two.", "The transition across r²SCAN+U+rVV10's least direct gap, at a point near k = (0.32, 0.32, 0.19), is weak: its Kane energy 2|p|²/m is 0.02 eV, as a mean over polarisations (0.00 across c and 0.07 along c). That is summed over the 2 transitions within about 0.03 eV of the lowest. The first transition at that point whose mean Kane energy is 1 eV or more lies 1.70 eV higher. But absorption is strong just above that gap, so the transition across the least direct gap doesn't describe the edge.", "Up to 10 eV, the mean ε₂, smoothed by 0.1 eV, has 6 peaks, of which the lowest in energy and the most prominent are 2.6 at 3.3 eV, 3.1 at 4.2 eV, 5.4 at 4.7 eV and 4.5 at 5.5 eV.", "Sunlight (AM1.5G) offers 2.0 mA/cm² above the band gap of 2.98 eV, of which a film 500 nm thick on a mirror, with no reflection at its front, absorbs 1.5 by direct transitions. With only the radiative loss of a perfect absorber with that gap, a film's efficiency would be 3.7%.", "The remaining notes are on the crystal's structure and ground state.", "The magnetic order is undecided, since the lowest states are too close to rank with confidence."]}, "run_times": {"this_property": ["HSE06 single point with band energies (9 atoms, 48 k-points, bands at 5 k-points, spin-polarised): 1.7 min on 16 vCPUs (Intel Xeon).", "r²SCAN+U+rVV10 single point with independent-particle optics (9 atoms, 192 k-points, 101 bands, k·p interpolation between the k-points, spin-polarised): 43 s on 16 vCPUs (Intel Xeon).", "r²SCAN+U+rVV10 single point with independent-particle optics (9 atoms, 192 k-points, 1 k-point for the optics, 28 empty bands, spin-polarised): 54 s on 16 vCPUs (Intel Xeon).", "Together these used 53 vCPU-minutes."]}}